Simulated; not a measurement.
{"formula": "Ti4Ni3Zn2", "space_group": "C2/m", "property": "orbital make-up of the electronic states", "method": {"name": "r²SCAN, with Löwdin's projections of the states", "program": "our DFT code", "known_error": "In our tests on 61 crystals, our DFT code and VASP agreed within 0.05 eV on a centre and 1 point on a share nine times in ten, but another choice of orbitals often changes a share by 10 to 60% of itself, and typically moves a centre by 0.1 eV, or by 0.3 for an early metal's d and 0.7 for a metal's p."}, "notes": ["Our DFT code projects the states on free atoms' orbitals, made orthogonal by Löwdin's method, and our own script averages over energy, so counts and shares are approximate.", "A shell's centre is the mean energy of the middle 80% of its filled states, over all its element's atoms, and its marks are the means around their 10% and 90% points. Its count includes its share of the bonds, so a formally empty shell has one too.", "In our tests against measurement (in arXiv:1505.05245 and arXiv:2007.11150), r²SCAN put the d states of Zn and Cd 1.6 to 3.2 eV too high.", "Energies are from the Fermi level, and states are counted down to −12 eV, or −17 for Ti 3d and Zn 3d. A shell may have gaps between its marks, so its centre is a mean and needn't be a level. Weight in a distant band can pull a mark far out, and the centre too.", "Densities of states are of both spins, and are converged to about 5%, except beside narrow peaks and in dips. Those at the Fermi level are averaged over about 0.1 eV, so beside a steep edge they take in its tail.", "The rest of the states lies in shells that aren't named, such as most elements' outer s, or in no orbital, as between the atoms. Most metals' empty p shells aren't projected on, so their neighbours' counts and shares take in part of that weight.", "The remaining notes are on the crystal's structure and ground state.", "r²SCAN can give a metal moments that are too large, or that the real one lacks, and can choose the wrong order."], "values": {"filled_shells": {"Ti 3d": {"electrons_per_atom": 3.1, "centre_eV": -1.72, "lower_mark_eV": -4.1, "upper_mark_eV": -0.3}, "Ni 3d": {"electrons_per_atom": 8.8, "centre_eV": -2.25, "lower_mark_eV": -3.3, "upper_mark_eV": -1.1}, "Zn 3d": {"electrons_per_atom": 9.9, "centre_eV": -7.27, "lower_mark_eV": -7.4, "upper_mark_eV": -7.1}}, "states_at_the_fermi_level_per_eV_per_atom": 0.78, "mean_states_per_eV_per_atom_in_ranges_from_the_fermi_level": {"−1.5 to 0 eV": 0.94, "−0.3 to 0 eV": 0.78, "0 to 0.3 eV": 0.71, "0 to 1.5 eV": 0.79}, "shares_at_the_fermi_level_percent": {"Ti 3d": 60, "Ni 3d": 23, "Zn 3d": 1, "the rest": 16}, "states_at_the_fermi_level_per_eV_per_atom_of_its_element": {"Ti 3d": 1.06, "Ni 3d": 0.53, "Zn 3d": 0.019}}, "structure": {"cell": {"a": 8.639, "b": 3.996, "c": 7.76, "beta": 113.16}, "sites": [["Ti", "4i", 0.0349, 0, 0.3445], ["Ti", "4i", 0.3393, 0, 0.1165], ["Ni", "2a", 0, 0, 0], ["Ni", "4i", 0.3459, 0, 0.456], ["Zn", "4i", 0.3082, 0, 0.7584]], "relaxed_in": "r²SCAN", "starting_structure": "a calculated one from the Alexandria database"}, "ground_state": {"method": "r²SCAN", "program": "our DFT code", "energy_above_hull_meV_per_atom": 87, "magnetic_order": "ferromagnetic"}, "notes_on_the_results": {"notes": ["Within 1.5 eV of the Fermi level the density of states, per eV and atom and averaged over about 0.1 eV, is highest (1.09) at the lower end of that range. Within 1.5 eV of the Fermi level it is lowest (0.64) at +0.30 eV."]}, "run_times": {"this_property": ["Our DFT code, r²SCAN single point with density of states (9 atoms, 10×10×10 k-mesh, 19×19×19 k-mesh for the density of states, spin-polarised): 4.0 min on 16 vCPUs (Intel Xeon)."]}}